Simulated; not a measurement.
{"formula": "RbIn(SeO4)2", "space_group": "R-3", "property": "electric field gradients and quadrupole couplings", "method": {"name": "r²SCAN", "program": "dft", "known_error": "In our tests on 74 crystals, 83 quadrupole couplings of various elements lay typically 10% from the measured ones, and within 25% four times in five, though small ones can be far off."}, "notes": ["The gradients are for atoms at rest. Vzz is the tensor's principal value of largest size. A coupling is the size of eQVzz/h, for the isotope's tabulated quadrupole moment Q (Stone, IAEA, INDC(NDS)-0833, 2021). A site's number counts its element's sites in the structure's order.", "Spin–orbit coupling is left out, which can move the gradients at and beside In. In our tests it moved some heavy elements' by next to nothing, and Bi's in Bi₂Se₃ by over half.", "The remaining notes are on the crystal's structure and ground state.", "The gap in r²SCAN is typically 20 to 30% too narrow, by our tests."], "structure": {"cell": {"a": 5.094, "c": 25.659}, "sites": [["Rb", "3a", 0, 0, 0], ["In", "3b", 0, 0, 0.5], ["Se", "6c", 0, 0, 0.2382], ["O", "6c", 0, 0, 0.3012], ["O", "18f", 0.012, 0.3127, 0.2167]], "relaxed_in": "r²SCAN", "starting_structure": "a calculated one, made by putting other elements into a structure from the Materials Project or the Crystallography Open Database and relaxing it with the learned potential PET-OMat"}, "values": {"sites": {"Rb": {"Vzz_1e21_V_per_m2": 4.89, "asymmetry": 0.0, "isotope": "87Rb", "quadrupole_coupling_size_MHz": 15.8, "highest_NQR_line_MHz": 7.89}, "In": {"Vzz_1e21_V_per_m2": -1.9, "asymmetry": 0.0, "Vzz_axis": "along c", "isotope": "115In", "quadrupole_coupling_size_MHz": 35.4, "highest_NQR_line_MHz": 5.9}, "Se": {"Vzz_1e21_V_per_m2": -6.61, "asymmetry": 0.0}, "O1": {"Vzz_1e21_V_per_m2": 18.0, "asymmetry": 0.0, "isotope": "17O", "quadrupole_coupling_size_MHz": 11.1, "highest_NQR_line_MHz": 3.34}, "O2": {"Vzz_1e21_V_per_m2": 17.3, "asymmetry": 0.29, "isotope": "17O", "quadrupole_coupling_size_MHz": 10.7, "highest_NQR_line_MHz": 3.16}}}, "ground_state": {"method": "r²SCAN", "program": "dft", "energy_above_hull_meV_per_atom": 0, "magnetic_order": "none"}, "notes_on_the_results": {"notes": ["By Löwdin's projections, In's p orbital along the axis of Vzz holds 0.38 electrons, and the two across it 0.37 each on average. These counts move charge from anions to cations, so they compare only between sites with like neighbours, and to about 0.03 electron. In our tests an imbalance of under 0.2 electron followed the gradient poorly."]}, "run_times": {"this_property": ["r²SCAN single point with electric field gradients (12 atoms, 242 k-points): 21 s on 4 vCPUs (Intel Xeon).", "r²SCAN single point (12 atoms, 242 k-points): 27 s on 4 vCPUs (Intel Xeon).", "Together these used 3.2 vCPU-minutes."]}}